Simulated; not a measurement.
{"formula": "CaPb", "space_group": "P4/mmm", "property": "orbital make-up of the electronic states", "method": {"name": "r²SCAN, with Löwdin's projections of the states", "program": "our DFT code", "known_error": "In our tests on 61 crystals, our DFT code and VASP agreed within 0.05 eV on a centre and 1 point on a share nine times in ten, but another choice of orbitals often changes a share by 10 to 60% of itself, and typically moves a centre by 0.1 eV, or by 0.3 for an early metal's d and 0.7 for a metal's p."}, "notes": ["Our DFT code projects the states on free atoms' orbitals, made orthogonal by Löwdin's method, and our own script averages over energy, so counts and shares are approximate.", "A shell's centre is the mean energy of the middle 80% of its filled states, over all its element's atoms, and its marks are the means around their 10% and 90% points. Its count includes its share of the bonds, so a formally empty shell has one too.", "Energies are from the Fermi level, and states are counted down to −17 eV. A shell may have gaps between its marks, so its centre is a mean and needn't be a level. Weight in a distant band can pull a mark far out, and the centre too.", "Densities of states are of both spins, and are converged to about 5%, except beside narrow peaks and in dips. Those at the Fermi level are averaged over about 0.1 eV, so beside a steep edge they take in its tail.", "The rest of the states lies in shells that aren't named, such as most elements' outer s, or in no orbital, as between the atoms. Most metals' empty p shells aren't projected on, so their neighbours' counts and shares take in part of that weight.", "The empty d shell of Ca is projected on for the shares, and not for the counts.", "The d shell of Ca is wide enough to take in part of the neighbours' states, so its weight at the Fermi level can be too high.", "These states are calculated without spin–orbit coupling, which would split Pb 6p."], "structure": {"cell": {"a": 3.578, "c": 4.596}, "sites": [["Ca", "1a", 0, 0, 0], ["Pb", "1d", 0.5, 0.5, 0.5]], "relaxed_in": "r²SCAN", "starting_structure": "a calculated one from the Materials Project"}, "values": {"filled_shells": {"Pb 6s": {"electrons_per_atom": 1.8, "centre_eV": -8.53, "lower_mark_eV": -9.7, "upper_mark_eV": -5.3}, "Pb 6p": {"electrons_per_atom": 3.4, "centre_eV": -1.86, "lower_mark_eV": -4.1, "upper_mark_eV": -0.5}}, "states_at_the_fermi_level_per_eV_per_atom": 0.33, "mean_states_per_eV_per_atom_in_ranges_from_the_fermi_level": {"−1.5 to 0 eV": 0.52, "−0.3 to 0 eV": 0.35, "0 to 0.3 eV": 0.32, "0 to 1.5 eV": 0.44}, "shares_at_the_fermi_level_percent": {"Pb 6p": 62, "Ca 3d": 26, "Pb 6s": 7, "the rest": 5}, "states_at_the_fermi_level_per_eV_per_atom_of_its_element": {"Ca 3d": 0.17, "Pb 6s": 0.043, "Pb 6p": 0.41}}, "ground_state": {"method": "r²SCAN", "program": "our DFT code", "energy_above_hull_meV_per_atom": 0, "magnetic_order": "none"}, "notes_on_the_results": {"notes": ["Within 1.5 eV of the Fermi level the density of states, per eV and atom and averaged over about 0.1 eV, is highest (0.78) at the upper end of that range. Within 1.5 eV of the Fermi level it is lowest (0.31) at +0.10 eV."]}, "run_times": {"this_property": ["Our DFT code, r²SCAN single point with density of states, 2 runs (2 atoms, 800 k-points, 4,536-point k-mesh for the density of states): 9 to 12 s each on 4 vCPUs (AMD EPYC).", "Of these, the runs added for the analysis of the shells (methods run: r²SCAN) used 48 vCPU-seconds.", "Of these, the runs added for the analysis of the Fermi level (methods run: r²SCAN) used 36 vCPU-seconds.", "A calculation may also rest on runs that weren't added for it."]}}